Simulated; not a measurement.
{"material": "amorphous Zr₀.₉Ti₀.₁O₂ on 4H-SiC", "family": "amorphous insulators on GaN and silicon carbide", "design": {"channel": "4H-SiC", "host": "Zr", "guest": "Ti", "share": 0.1, "nitrogen": 0}, "what": "one periodic stack of amorphous Zr₀.₉Ti₀.₁O₂ and 4H-SiC(0001), with two interfaces", "formula": "Ti3Zr28C120H24O74Si120", "method": "Quenched from the melt with the learned potential PET-MAD, and partly relaxed in r²SCAN with the channel's inner planes held. The barriers use this stack's line-up, HSE06 edges for the channel, and dielectric-dependent PBE0 edges for the vibrating glass. The channel is two mirrored halves, whose backs are capped with hydrogen and face each other across a gap.", "check_against_measurements": {"summary": "Barriers for holes were compared with 18 photoemission values from three groups, mostly of simple oxides on GaN. A change of insulator within one group's values was 0.63 eV off, against 1.03 eV for predicting no change, but among the metal oxides alone it was hardly better than predicting no change. Barriers for electrons failed the same check (1.6 eV off, no better than no change), and oxynitrides, the interface's own dipole and the other properties are unchecked.", "properties": {"barrier for holes": {"bar": "missed, with an error in a change of 0.63 eV, where 0.5 was allowed and predicting no change gives 1.03", "least_change_taken_as_resolved": "0.65 eV"}}, "failed": {"barrier for electrons": "an error in a change of 1.63 eV, against a bar of 0.50 and 1.60 for predicting no change"}}, "known_limit": "Against 12 measured cases on GaN and SiC, ten of this method's conduction edges were within about 0.8 eV, as often high as low. MgO's was about 3 eV too low, and that of an oxide of Al and Ti 1.5 eV too high. So a change in the barrier for electrons between insulators was no better than predicting none.", "caveats": ["By our own rule, a cell is partly crystallised if its cations' strongest Bragg peak is over half a perfect crystal's. Glassy ones have 0.15 to 0.4 of it, and some lie between.", "The hybrid's gaps of these glasses can miss those of real films by about 2 eV either way. Silica's is 9.9 eV against a measured 8.9 (Afanas'ev and Stesmans, 2000), and MgO's barriers on GaN are 2.3 eV for holes and 0.1 for electrons, against a measured 1.2 and 2.8 (Supardan and colleagues, 2019)."], "quench_ps": 13.8, "partly_crystallised": false, "strongest_bragg_peak_of_the_cations": 0.417, "barriers_ev": {"electrons": 0.024, "holes": 2.365}, "r2scan_gap_at_one_k_point_ev": 2.001, "largest_force_left_ev_angstrom": 0.072, "structure_from_learned_potential": {"lattice_angstrom": [[9.228, 5.328, 0.0], [-9.228, 5.328, 0.0], [0.0, 0.0, 43.704]], "sites_fractional": [["Si", 0.003, 0.5049, 0.6277], ["Si", 0.1666, 0.8353, 0.6282], ["Si", 0.0043, 0.0068, 0.6286], ["Si", 0.1702, 0.3368, 0.6274], ["Si", 0.3369, 0.6716, 0.6275], ["Si", 0.3345, 0.1698, 0.6268], ["Si", 0.5026, 0.5038, 0.6269], ["Si", 0.6685, 0.8367, 0.6268], ["Si", 0.503, 0.003, 0.6258], ["Si", 0.6659, 0.3341, 0.627], ["Si", 0.8346, 0.6703, 0.6277], ["Si", 0.8369, 0.1744, 0.6271], ["C", 0.1687, 0.67, 0.6133], ["C", 0.3338, 0.0019, 0.6132], ["C", 0.1692, 0.1699, 0.6124], ["C", 0.336, 0.5042, 0.6132], ["C", 0.5021, 0.8365, 0.6119], ["C", 0.5013, 0.3355, 0.6127], ["C", 0.6693, 0.6701, 0.6126], ["C", 0.8365, 0.0053, 0.6139], ["C", 0.6685, 0.1705, 0.6123], ["C", 0.8337, 0.5019, 0.6134], ["C", 0.0008, 0.8371, 0.6137], ["C", 0.0042, 0.339, 0.6129], ["Si", 0.1669, 0.6671, 0.5699], ["Si", 0.3329, 1.0, 0.5697], ["Si", 0.1669, 0.167, 0.5696], ["Si", 0.3336, 0.5007, 0.5698], ["Si", 0.5002, 0.8336, 0.5693], ["Si", 0.5001, 0.3336, 0.5695], ["Si", 0.6672, 0.6672, 0.5696], ["Si", 0.8341, 0.001, 0.5701], ["Si", 0.6671, 0.1675, 0.5693], ["Si", 0.8333, 0.5002, 0.5698], ["Si", 0.9999, 0.8341, 0.5701], ["Si", 0.0009, 0.3345, 0.5697], ["C", 0.1667, 0.5, 0.5552], ["C", 0.3333, 0.8333, 0.5552], ["C", 0.1667, 1.0, 0.5552], ["C", 0.3333, 0.3333, 0.5552], ["C", 0.5, 0.6667, 0.5552], ["C", 0.5, 0.1667, 0.5552], ["C", 0.6667, 0.5, 0.5552], ["C", 0.8333, 0.8333, 0.5552], ["C", 0.6667, 1.0, 0.5552], ["C", 0.8333, 0.3333, 0.5552], ["C", 0.0, 0.6667, 0.5552], ["C", 0.0, 0.1667, 0.5552], ["Si", 0.1667, 0.5, 0.5118], ["Si", 0.3333, 0.8333, 0.5118], ["Si", 0.1667, 1.0, 0.5118], ["Si", 0.3333, 0.3333, 0.5118], ["Si", 0.5, 0.6667, 0.5118], ["Si", 0.5, 0.1667, 0.5118], ["Si", 0.6667, 0.5, 0.5118], ["Si", 0.8333, 0.8333, 0.5118], ["Si", 0.6667, 1.0, 0.5118], ["Si", 0.8333, 0.3333, 0.5118], ["Si", 0.0, 0.6667, 0.5118], ["Si", 0.0, 0.1667, 0.5118], ["C", 0.1667, 0.6667, 0.4974], ["C", 0.3333, 0.0, 0.4974], ["C", 0.1667, 0.1667, 0.4974], ["C", 0.3333, 0.5, 0.4974], ["C", 0.5, 0.8333, 0.4974], ["C", 0.5, 0.3333, 0.4974], ["C", 0.6667, 0.6667, 0.4974], ["C", 0.8333, 0.0, 0.4974], ["C", 0.6667, 0.1667, 0.4974], ["C", 0.8333, 0.5, 0.4974], ["C", 0.0, 0.8333, 0.4974], ["C", 0.0, 0.3333, 0.4974], ["Si", 0.1667, 0.6667, 0.4542], ["Si", 0.3333, 0.0, 0.4542], ["Si", 0.1667, 0.1667, 0.4542], ["Si", 0.3333, 0.5, 0.4542], ["Si", 0.5, 0.8333, 0.4542], ["Si", 0.5, 0.3333, 0.4542], ["Si", 0.6667, 0.6667, 0.4542], ["Si", 0.8333, 0.0, 0.4542], ["Si", 0.6667, 0.1667, 0.4542], ["Si", 0.8333, 0.5, 0.4542], ["Si", 0.0, 0.8333, 0.4542], ["Si", 0.0, 0.3333, 0.4542], ["C", 1.0, 0.5, 0.4399], ["C", 0.1667, 0.8333, 0.4399], ["C", 0.0, 0.0, 0.4399], ["C", 0.1667, 0.3333, 0.4399], ["C", 0.3333, 0.6667, 0.4399], ["C", 0.3333, 0.1667, 0.4399], ["C", 0.5, 0.5, 0.4399], ["C", 0.6667, 0.8333, 0.4399], ["C", 0.5, 1.0, 0.4399], ["C", 0.6667, 0.3333, 0.4399], ["C", 0.8333, 0.6667, 0.4399], ["C", 0.8333, 0.1667, 0.4399], ["Si", 1.0, 0.5, 0.3966], ["Si", 0.1667, 0.8333, 0.3966], ["Si", 0.0, 0.0, 0.3966], ["Si", 0.1667, 0.3333, 0.3966], ["Si", 0.3333, 0.6667, 0.3966], ["Si", 0.3333, 0.1667, 0.3966], ["Si", 0.5, 0.5, 0.3966], ["Si", 0.6667, 0.8333, 0.3966], ["Si", 0.5, 1.0, 0.3966], ["Si", 0.6667, 0.3333, 0.3966], ["Si", 0.8333, 0.6667, 0.3966], ["Si", 0.8333, 0.1667, 0.3966], ["C", 0.1667, 0.6667, 0.3822], ["C", 0.3333, 0.0, 0.3822], ["C", 0.1667, 0.1667, 0.3822], ["C", 0.3333, 0.5, 0.3822], ["C", 0.5, 0.8333, 0.3822], ["C", 0.5, 0.3333, 0.3822], ["C", 0.6667, 0.6667, 0.3822], ["C", 0.8333, 0.0, 0.3822], ["C", 0.6667, 0.1667, 0.3822], ["C", 0.8333, 0.5, 0.3822], ["C", 0.0, 0.8333, 0.3822], ["C", 0.0, 0.3333, 0.3822], ["H", 0.1667, 0.6667, 0.3577], ["H", 0.3333, 0.0, 0.3577], ["H", 0.1667, 0.1667, 0.3577], ["H", 0.3333, 0.5, 0.3577], ["H", 0.5, 0.8333, 0.3577], ["H", 0.5, 0.3333, 0.3577], ["H", 0.6667, 0.6667, 0.3577], ["H", 0.8333, 0.0, 0.3577], ["H", 0.6667, 0.1667, 0.3577], ["H", 0.8333, 0.5, 0.3577], ["H", 0.0, 0.8333, 0.3577], ["H", 0.0, 0.3333, 0.3577], ["Si", 0.9982, 0.4984, 0.9993], ["Si", 0.1665, 0.8315, 0.9985], ["Si", 0.9997, 0.0009, 0.9993], ["Si", 0.1665, 0.3317, 0.9987], ["Si", 0.3317, 0.6684, 0.9996], ["Si", 0.3324, 0.1674, 0.0003], ["Si", 0.4987, 0.5018, 0.0009], ["Si", 0.6644, 0.8344, 0.0003], ["Si", 0.4963, 0.0009, 0.0003], ["Si", 0.6667, 0.3363, 0.9998], ["Si", 0.831, 0.6702, 0.0005], ["Si", 0.8334, 0.1662, 0.9989], ["C", 0.1647, 0.6654, 0.0138], ["C", 0.3307, 0.9994, 0.0142], ["C", 0.166, 0.1672, 0.0141], ["C", 0.3308, 0.5006, 0.0138], ["C", 0.4973, 0.8347, 0.0143], ["C", 0.5, 0.3349, 0.0144], ["C", 0.6641, 0.6682, 0.0151], ["C", 0.8328, 0.0007, 0.0141], ["C", 0.6664, 0.1676, 0.0135], ["C", 0.8329, 0.5018, 0.0139], ["C", 0.0013, 0.8347, 0.0134], ["C", 0.9996, 0.3318, 0.0134], ["Si", 0.1662, 0.6664, 0.0572], ["Si", 0.3326, 0.9995, 0.0575], ["Si", 0.1664, 0.1668, 0.0573], ["Si", 0.3325, 0.5, 0.0573], ["Si", 0.4993, 0.8335, 0.0576], ["Si", 0.5002, 0.3337, 0.0576], ["Si", 0.6662, 0.667, 0.0579], ["Si", 0.8334, 0.0004, 0.0573], ["Si", 0.6668, 0.1668, 0.0573], ["Si", 0.8333, 0.5003, 0.0573], ["Si", 0.0007, 0.8338, 0.0571], ["Si", 0.0, 0.3328, 0.0571], ["C", 0.1667, 0.5, 0.0719], ["C", 0.3333, 0.8333, 0.0719], ["C", 0.1667, 1.0, 0.0719], ["C", 0.3333, 0.3333, 0.0719], ["C", 0.5, 0.6667, 0.0719], ["C", 0.5, 0.1667, 0.0719], ["C", 0.6667, 0.5, 0.0719], ["C", 0.8333, 0.8333, 0.0719], ["C", 0.6667, 1.0, 0.0719], ["C", 0.8333, 0.3333, 0.0719], ["C", 0.0, 0.6667, 0.0719], ["C", 0.0, 0.1667, 0.0719], ["Si", 0.1667, 0.5, 0.1152], ["Si", 0.3333, 0.8333, 0.1152], ["Si", 0.1667, 1.0, 0.1152], ["Si", 0.3333, 0.3333, 0.1152], ["Si", 0.5, 0.6667, 0.1152], ["Si", 0.5, 0.1667, 0.1152], ["Si", 0.6667, 0.5, 0.1152], ["Si", 0.8333, 0.8333, 0.1152], ["Si", 0.6667, 1.0, 0.1152], ["Si", 0.8333, 0.3333, 0.1152], ["Si", 0.0, 0.6667, 0.1152], ["Si", 0.0, 0.1667, 0.1152], ["C", 0.1667, 0.6667, 0.1297], ["C", 0.3333, 0.0, 0.1297], ["C", 0.1667, 0.1667, 0.1297], ["C", 0.3333, 0.5, 0.1297], ["C", 0.5, 0.8333, 0.1297], ["C", 0.5, 0.3333, 0.1297], ["C", 0.6667, 0.6667, 0.1297], ["C", 0.8333, 0.0, 0.1297], ["C", 0.6667, 0.1667, 0.1297], ["C", 0.8333, 0.5, 0.1297], ["C", 0.0, 0.8333, 0.1297], ["C", 0.0, 0.3333, 0.1297], ["Si", 0.1667, 0.6667, 0.1728], ["Si", 0.3333, 0.0, 0.1728], ["Si", 0.1667, 0.1667, 0.1728], ["Si", 0.3333, 0.5, 0.1728], ["Si", 0.5, 0.8333, 0.1728], ["Si", 0.5, 0.3333, 0.1728], ["Si", 0.6667, 0.6667, 0.1728], ["Si", 0.8333, 0.0, 0.1728], ["Si", 0.6667, 0.1667, 0.1728], ["Si", 0.8333, 0.5, 0.1728], ["Si", 0.0, 0.8333, 0.1728], ["Si", 0.0, 0.3333, 0.1728], ["C", 1.0, 0.5, 0.1871], ["C", 0.1667, 0.8333, 0.1871], ["C", 0.0, 0.0, 0.1871], ["C", 0.1667, 0.3333, 0.1871], ["C", 0.3333, 0.6667, 0.1871], ["C", 0.3333, 0.1667, 0.1871], ["C", 0.5, 0.5, 0.1871], ["C", 0.6667, 0.8333, 0.1871], ["C", 0.5, 1.0, 0.1871], ["C", 0.6667, 0.3333, 0.1871], ["C", 0.8333, 0.6667, 0.1871], ["C", 0.8333, 0.1667, 0.1871], ["Si", 1.0, 0.5, 0.2304], ["Si", 0.1667, 0.8333, 0.2304], ["Si", 0.0, 0.0, 0.2304], ["Si", 0.1667, 0.3333, 0.2304], ["Si", 0.3333, 0.6667, 0.2304], ["Si", 0.3333, 0.1667, 0.2304], ["Si", 0.5, 0.5, 0.2304], ["Si", 0.6667, 0.8333, 0.2304], ["Si", 0.5, 1.0, 0.2304], ["Si", 0.6667, 0.3333, 0.2304], ["Si", 0.8333, 0.6667, 0.2304], ["Si", 0.8333, 0.1667, 0.2304], ["C", 0.1667, 0.6667, 0.2449], ["C", 0.3333, 0.0, 0.2449], ["C", 0.1667, 0.1667, 0.2449], ["C", 0.3333, 0.5, 0.2449], ["C", 0.5, 0.8333, 0.2449], ["C", 0.5, 0.3333, 0.2449], ["C", 0.6667, 0.6667, 0.2449], ["C", 0.8333, 0.0, 0.2449], ["C", 0.6667, 0.1667, 0.2449], ["C", 0.8333, 0.5, 0.2449], ["C", 0.0, 0.8333, 0.2449], ["C", 0.0, 0.3333, 0.2449], ["H", 0.1667, 0.6667, 0.2694], ["H", 0.3333, 0.0, 0.2694], ["H", 0.1667, 0.1667, 0.2694], ["H", 0.3333, 0.5, 0.2694], ["H", 0.5, 0.8333, 0.2694], ["H", 0.5, 0.3333, 0.2694], ["H", 0.6667, 0.6667, 0.2694], ["H", 0.8333, 0.0, 0.2694], ["H", 0.6667, 0.1667, 0.2694], ["H", 0.8333, 0.5, 0.2694], ["H", 0.0, 0.8333, 0.2694], ["H", 0.0, 0.3333, 0.2694], ["O", 0.0224, 0.0268, 0.6658], ["O", 0.2724, 0.3784, 0.893], ["O", 0.5196, 0.5948, 0.8487], ["Zr", 0.0192, 0.6998, 0.6984], ["O", 0.9996, 0.8183, 0.8473], ["O", 0.6803, 0.4331, 0.8576], ["Ti", 0.9158, 0.8735, 0.815], ["O", 0.1086, 0.7639, 0.8939], ["O", 0.6681, 0.1782, 0.9144], ["Zr", 0.2705, 0.7858, 0.925], ["O", 0.516, 0.3603, 0.9102], ["Zr", 0.472, 0.1431, 0.6971], ["O", 0.6385, 0.6118, 0.7321], ["O", 0.9894, 0.4834, 0.9622], ["Zr", 0.3664, 0.8456, 0.755], ["O", 0.5251, 0.3284, 0.7203], ["O", 0.7188, 0.9198, 0.7232], ["O", 0.1513, 0.6822, 0.7289], ["O", 0.2549, 0.228, 0.7776], ["Zr", 0.5084, 0.8336, 0.6913], ["O", 0.0428, 0.0536, 0.8051], ["O", 0.6588, 0.8344, 0.6639], ["O", 0.6653, 0.3365, 0.9617], ["O", 0.5177, 0.6119, 0.9087], ["O", 0.8214, 0.5225, 0.9168], ["O", 0.2126, 0.5805, 0.9085], ["Zr", 0.6242, 0.7849, 0.8767], ["O", 0.9603, 0.2859, 0.8367], ["Zr", 0.4418, 0.3975, 0.7588], ["O", 0.6295, 0.147, 0.8249], ["O", 0.923, 0.437, 0.8785], ["O", 0.493, 0.8462, 0.9047], ["O", 0.2459, 0.3954, 0.8339], ["O", 0.5172, 0.5039, 0.664], ["O", 0.4287, 0.5509, 0.7815], ["O", 0.44, 0.9599, 0.7166], ["Zr", 0.3738, 0.6184, 0.8193], ["O", 0.176, 0.3314, 0.9606], ["Zr", 0.1644, 0.1816, 0.6946], ["Zr", 0.435, 0.1396, 0.8118], ["O", 0.8306, 0.1633, 0.9604], ["O", 0.8404, 0.2026, 0.6639], ["O", 0.9962, 0.511, 0.6656], ["O", 0.3319, 0.67, 0.9613], ["O", 0.5357, 0.3243, 0.79], ["O", 0.9272, 0.5593, 0.826], ["O", 0.3463, 0.0037, 0.9071], ["Zr", 0.1301, 0.7363, 0.8174], ["O", 0.8581, 0.1476, 0.7827], ["O", 0.5083, 0.0069, 0.6635], ["Zr", 0.1208, 0.4246, 0.8715], ["O", 0.9907, 0.3377, 0.7169], ["O", 0.8134, 0.6767, 0.9639], ["O", 0.9521, 0.8175, 0.7271], ["Zr", 0.6463, 0.9837, 0.9339], ["O", 0.3497, 0.6873, 0.6648], ["Ti", 0.8499, 0.3424, 0.6913], ["Zr", 0.1398, 0.017, 0.7599], ["O", 0.521, 0.8267, 0.837], ["O", 0.1791, 0.8223, 0.9612], ["O", 0.84, 0.5021, 0.7106], ["O", 0.7894, 0.9057, 0.8398], ["O", 0.0402, 0.8234, 0.7875], ["O", 0.3381, 0.1719, 0.665], ["O", 0.7067, 0.1948, 0.7163], ["Zr", 0.4871, 0.183, 0.9329], ["O", 0.1758, 0.3304, 0.6644], ["O", 0.3253, 0.006, 0.7745], ["O", 0.7671, 0.7061, 0.8908], ["O", 0.994, 0.2865, 0.9089], ["O", 0.2874, 0.3797, 0.7239], ["Zr", 0.452, 0.3998, 0.8689], ["O", 0.3653, 0.1972, 0.8504], ["O", 0.0009, 0.0104, 0.9621], ["O", 0.8324, 0.6627, 0.6657], ["Zr", 0.994, 0.1065, 0.924], ["O", 0.1546, 0.8261, 0.6655], ["Zr", 0.6718, 0.5732, 0.9312], ["Zr", 0.1983, 0.9719, 0.8743], ["O", 0.2807, 0.9314, 0.835], ["O", 0.4019, 0.6999, 0.7286], ["Zr", 0.8618, 0.359, 0.9282], ["Zr", 0.0872, 0.2679, 0.8025], ["Zr", 0.6576, 0.5079, 0.6942], ["O", 0.6578, 0.8438, 0.9633], ["O", 0.1249, 0.4234, 0.7737], ["Zr", 0.8008, 0.3553, 0.8397], ["O", 0.0225, 0.1032, 0.7339], ["O", 0.3436, 0.1704, 0.9632], ["O", 0.0995, 0.0679, 0.8925], ["O", 0.6582, 0.3274, 0.6659], ["Ti", 0.7777, 0.7976, 0.7405], ["Zr", 0.3236, 0.5012, 0.9333], ["Zr", 0.1989, 0.504, 0.7331], ["O", 0.56, 0.9344, 0.7755], ["Zr", 0.8914, 0.6263, 0.8757], ["O", 0.1998, 0.6106, 0.8451], ["Zr", 0.6822, 0.9883, 0.8113], ["Zr", 0.8425, 0.1322, 0.7374], ["O", 0.2704, 0.7094, 0.7908], ["O", 0.4948, 0.5065, 0.9631], ["O", 0.7834, 0.835, 0.7813], ["O", 0.2589, 0.0804, 0.7198], ["O", 0.7899, 0.9707, 0.9053], ["O", 0.4925, 0.0047, 0.9618]]}, "structure_after_r2scan": {"lattice_angstrom": [[9.228, 5.328, 0.0], [-9.228, 5.328, 0.0], [0.0, 0.0, 43.704]], "sites_fractional": [["Si", 0.0019, 0.5025, 0.6275], ["Si", 0.1654, 0.8328, 0.6281], ["Si", 0.0028, 0.0038, 0.6282], ["Si", 0.169, 0.3343, 0.6275], ["Si", 0.3354, 0.6691, 0.6272], ["Si", 0.334, 0.1674, 0.6267], ["Si", 0.5016, 0.5018, 0.6268], ["Si", 0.6675, 0.8347, 0.6268], ["Si", 0.5018, 0.0007, 0.6258], ["Si", 0.665, 0.3318, 0.6267], ["Si", 0.8334, 0.668, 0.6277], ["Si", 0.8357, 0.1717, 0.6268], ["C", 0.1677, 0.668, 0.6133], ["C", 0.333, 0.9998, 0.6133], ["C", 0.1686, 0.1679, 0.6126], ["C", 0.3348, 0.5018, 0.6133], ["C", 0.5011, 0.8345, 0.612], ["C", 0.5003, 0.3337, 0.6127], ["C", 0.6684, 0.6684, 0.6128], ["C", 0.8354, 0.003, 0.6138], ["C", 0.6673, 0.168, 0.6123], ["C", 0.8329, 0.5001, 0.6134], ["C", 0.9998, 0.8348, 0.6137], ["C", 0.0034, 0.3369, 0.6129], ["Si", 0.1667, 0.6667, 0.5698], ["Si", 0.3327, 0.9995, 0.5697], ["Si", 0.1669, 0.1667, 0.5696], ["Si", 0.3334, 0.5003, 0.5698], ["Si", 0.5, 0.8333, 0.5693], ["Si", 0.4999, 0.3332, 0.5694], ["Si", 0.6671, 0.667, 0.5696], ["Si", 0.8339, 0.0006, 0.57], ["Si", 0.6668, 0.167, 0.5692], ["Si", 0.833, 0.4998, 0.5698], ["Si", 0.9997, 0.8336, 0.57], ["Si", 0.0009, 0.3342, 0.5697], ["C", 0.1667, 0.5, 0.5552], ["C", 0.3333, 0.8333, 0.5552], ["C", 0.1667, 1.0, 0.5552], ["C", 0.3333, 0.3333, 0.5552], ["C", 0.5, 0.6667, 0.5552], ["C", 0.5, 0.1667, 0.5552], ["C", 0.6667, 0.5, 0.5552], ["C", 0.8333, 0.8333, 0.5552], ["C", 0.6667, 1.0, 0.5552], ["C", 0.8333, 0.3333, 0.5552], ["C", 0.0, 0.6667, 0.5552], ["C", 0.0, 0.1667, 0.5552], ["Si", 0.1667, 0.5, 0.5118], ["Si", 0.3333, 0.8333, 0.5118], ["Si", 0.1667, 1.0, 0.5118], ["Si", 0.3333, 0.3333, 0.5118], ["Si", 0.5, 0.6667, 0.5118], ["Si", 0.5, 0.1667, 0.5118], ["Si", 0.6667, 0.5, 0.5118], ["Si", 0.8333, 0.8333, 0.5118], ["Si", 0.6667, 1.0, 0.5118], ["Si", 0.8333, 0.3333, 0.5118], ["Si", 0.0, 0.6667, 0.5118], ["Si", 0.0, 0.1667, 0.5118], ["C", 0.1667, 0.6667, 0.4974], ["C", 0.3333, 0.0, 0.4974], ["C", 0.1667, 0.1667, 0.4974], ["C", 0.3333, 0.5, 0.4974], ["C", 0.5, 0.8333, 0.4974], ["C", 0.5, 0.3333, 0.4974], ["C", 0.6667, 0.6667, 0.4974], ["C", 0.8333, 0.0, 0.4974], ["C", 0.6667, 0.1667, 0.4974], ["C", 0.8333, 0.5, 0.4974], ["C", 0.0, 0.8333, 0.4974], ["C", 0.0, 0.3333, 0.4974], ["Si", 0.1667, 0.6667, 0.4542], ["Si", 0.3333, 0.0, 0.4542], ["Si", 0.1667, 0.1667, 0.4542], ["Si", 0.3333, 0.5, 0.4542], ["Si", 0.5, 0.8333, 0.4542], ["Si", 0.5, 0.3333, 0.4542], ["Si", 0.6667, 0.6667, 0.4542], ["Si", 0.8333, 0.0, 0.4542], ["Si", 0.6667, 0.1667, 0.4542], ["Si", 0.8333, 0.5, 0.4542], ["Si", 0.0, 0.8333, 0.4542], ["Si", 0.0, 0.3333, 0.4542], ["C", 1.0, 0.5, 0.4399], ["C", 0.1667, 0.8333, 0.4399], ["C", 0.0, 0.0, 0.4399], ["C", 0.1667, 0.3333, 0.4399], ["C", 0.3333, 0.6667, 0.4399], ["C", 0.3333, 0.1667, 0.4399], ["C", 0.5, 0.5, 0.4399], ["C", 0.6667, 0.8333, 0.4399], ["C", 0.5, 1.0, 0.4399], ["C", 0.6667, 0.3333, 0.4399], ["C", 0.8333, 0.6667, 0.4399], ["C", 0.8333, 0.1667, 0.4399], ["Si", 1.0, 0.5, 0.3966], ["Si", 0.1667, 0.8333, 0.3966], ["Si", 0.0, 0.0, 0.3966], ["Si", 0.1667, 0.3333, 0.3966], ["Si", 0.3333, 0.6667, 0.3966], ["Si", 0.3333, 0.1667, 0.3966], ["Si", 0.5, 0.5, 0.3966], ["Si", 0.6667, 0.8333, 0.3966], ["Si", 0.5, 1.0, 0.3966], ["Si", 0.6667, 0.3333, 0.3966], ["Si", 0.8333, 0.6667, 0.3966], ["Si", 0.8333, 0.1667, 0.3966], ["C", 0.1667, 0.6667, 0.3822], ["C", 0.3333, 0.0, 0.3822], ["C", 0.1667, 0.1667, 0.3822], ["C", 0.3333, 0.5, 0.3822], ["C", 0.5, 0.8333, 0.3822], ["C", 0.5, 0.3333, 0.3822], ["C", 0.6667, 0.6667, 0.3822], ["C", 0.8333, 0.0, 0.3822], ["C", 0.6667, 0.1667, 0.3822], ["C", 0.8333, 0.5, 0.3822], ["C", 0.0, 0.8333, 0.3822], ["C", 0.0, 0.3333, 0.3822], ["H", 0.1667, 0.6667, 0.3577], ["H", 0.3333, 0.0, 0.3577], ["H", 0.1667, 0.1667, 0.3577], ["H", 0.3333, 0.5, 0.3577], ["H", 0.5, 0.8333, 0.3577], ["H", 0.5, 0.3333, 0.3577], ["H", 0.6667, 0.6667, 0.3577], ["H", 0.8333, 0.0, 0.3577], ["H", 0.6667, 0.1667, 0.3577], ["H", 0.8333, 0.5, 0.3577], ["H", 0.0, 0.8333, 0.3577], ["H", 0.0, 0.3333, 0.3577], ["Si", 0.9974, 0.4955, 0.9994], ["Si", 0.1664, 0.8287, 0.9985], ["Si", 0.9995, 0.9986, 0.9995], ["Si", 0.1665, 0.3297, 0.9991], ["Si", 0.3315, 0.6652, 0.9997], ["Si", 0.3322, 0.1645, 0.0005], ["Si", 0.4984, 0.4986, 0.0011], ["Si", 0.6645, 0.8321, 0.0007], ["Si", 0.4962, 0.9979, 0.0005], ["Si", 0.6657, 0.3332, 0.9999], ["Si", 0.8303, 0.667, 0.0003], ["Si", 0.8329, 0.1634, 0.9991], ["C", 0.1644, 0.6627, 0.0138], ["C", 0.3306, 0.9969, 0.0143], ["C", 0.166, 0.1648, 0.0141], ["C", 0.3313, 0.4986, 0.014], ["C", 0.497, 0.832, 0.0144], ["C", 0.4994, 0.3322, 0.0146], ["C", 0.6641, 0.6659, 0.015], ["C", 0.8328, 0.9985, 0.0142], ["C", 0.6661, 0.1653, 0.0135], ["C", 0.8325, 0.4995, 0.0138], ["C", 0.0007, 0.8321, 0.0132], ["C", 0.9992, 0.3296, 0.0136], ["Si", 0.1661, 0.6658, 0.0572], ["Si", 0.3325, 0.999, 0.0575], ["Si", 0.1664, 0.1664, 0.0574], ["Si", 0.3326, 0.4998, 0.0574], ["Si", 0.499, 0.8329, 0.0576], ["Si", 0.5001, 0.3332, 0.0577], ["Si", 0.6661, 0.6666, 0.0578], ["Si", 0.8335, 0.0, 0.0574], ["Si", 0.6667, 0.1664, 0.0573], ["Si", 0.8331, 0.4999, 0.0573], ["Si", 0.0005, 0.8332, 0.057], ["Si", 0.9999, 0.3323, 0.0571], ["C", 0.1667, 0.5, 0.0719], ["C", 0.3333, 0.8333, 0.0719], ["C", 0.1667, 1.0, 0.0719], ["C", 0.3333, 0.3333, 0.0719], ["C", 0.5, 0.6667, 0.0719], ["C", 0.5, 0.1667, 0.0719], ["C", 0.6667, 0.5, 0.0719], ["C", 0.8333, 0.8333, 0.0719], ["C", 0.6667, 1.0, 0.0719], ["C", 0.8333, 0.3333, 0.0719], ["C", 0.0, 0.6667, 0.0719], ["C", 0.0, 0.1667, 0.0719], ["Si", 0.1667, 0.5, 0.1152], ["Si", 0.3333, 0.8333, 0.1152], ["Si", 0.1667, 1.0, 0.1152], ["Si", 0.3333, 0.3333, 0.1152], ["Si", 0.5, 0.6667, 0.1152], ["Si", 0.5, 0.1667, 0.1152], ["Si", 0.6667, 0.5, 0.1152], ["Si", 0.8333, 0.8333, 0.1152], ["Si", 0.6667, 1.0, 0.1152], ["Si", 0.8333, 0.3333, 0.1152], ["Si", 0.0, 0.6667, 0.1152], ["Si", 0.0, 0.1667, 0.1152], ["C", 0.1667, 0.6667, 0.1297], ["C", 0.3333, 0.0, 0.1297], ["C", 0.1667, 0.1667, 0.1297], ["C", 0.3333, 0.5, 0.1297], ["C", 0.5, 0.8333, 0.1297], ["C", 0.5, 0.3333, 0.1297], ["C", 0.6667, 0.6667, 0.1297], ["C", 0.8333, 0.0, 0.1297], ["C", 0.6667, 0.1667, 0.1297], ["C", 0.8333, 0.5, 0.1297], ["C", 0.0, 0.8333, 0.1297], ["C", 0.0, 0.3333, 0.1297], ["Si", 0.1667, 0.6667, 0.1728], ["Si", 0.3333, 0.0, 0.1728], ["Si", 0.1667, 0.1667, 0.1728], ["Si", 0.3333, 0.5, 0.1728], ["Si", 0.5, 0.8333, 0.1728], ["Si", 0.5, 0.3333, 0.1728], ["Si", 0.6667, 0.6667, 0.1728], ["Si", 0.8333, 0.0, 0.1728], ["Si", 0.6667, 0.1667, 0.1728], ["Si", 0.8333, 0.5, 0.1728], ["Si", 0.0, 0.8333, 0.1728], ["Si", 0.0, 0.3333, 0.1728], ["C", 1.0, 0.5, 0.1871], ["C", 0.1667, 0.8333, 0.1871], ["C", 0.0, 0.0, 0.1871], ["C", 0.1667, 0.3333, 0.1871], ["C", 0.3333, 0.6667, 0.1871], ["C", 0.3333, 0.1667, 0.1871], ["C", 0.5, 0.5, 0.1871], ["C", 0.6667, 0.8333, 0.1871], ["C", 0.5, 1.0, 0.1871], ["C", 0.6667, 0.3333, 0.1871], ["C", 0.8333, 0.6667, 0.1871], ["C", 0.8333, 0.1667, 0.1871], ["Si", 1.0, 0.5, 0.2304], ["Si", 0.1667, 0.8333, 0.2304], ["Si", 0.0, 0.0, 0.2304], ["Si", 0.1667, 0.3333, 0.2304], ["Si", 0.3333, 0.6667, 0.2304], ["Si", 0.3333, 0.1667, 0.2304], ["Si", 0.5, 0.5, 0.2304], ["Si", 0.6667, 0.8333, 0.2304], ["Si", 0.5, 1.0, 0.2304], ["Si", 0.6667, 0.3333, 0.2304], ["Si", 0.8333, 0.6667, 0.2304], ["Si", 0.8333, 0.1667, 0.2304], ["C", 0.1667, 0.6667, 0.2449], ["C", 0.3333, 0.0, 0.2449], ["C", 0.1667, 0.1667, 0.2449], ["C", 0.3333, 0.5, 0.2449], ["C", 0.5, 0.8333, 0.2449], ["C", 0.5, 0.3333, 0.2449], ["C", 0.6667, 0.6667, 0.2449], ["C", 0.8333, 0.0, 0.2449], ["C", 0.6667, 0.1667, 0.2449], ["C", 0.8333, 0.5, 0.2449], ["C", 0.0, 0.8333, 0.2449], ["C", 0.0, 0.3333, 0.2449], ["H", 0.1667, 0.6667, 0.2694], ["H", 0.3333, 0.0, 0.2694], ["H", 0.1667, 0.1667, 0.2694], ["H", 0.3333, 0.5, 0.2694], ["H", 0.5, 0.8333, 0.2694], ["H", 0.5, 0.3333, 0.2694], ["H", 0.6667, 0.6667, 0.2694], ["H", 0.8333, 0.0, 0.2694], ["H", 0.6667, 0.1667, 0.2694], ["H", 0.8333, 0.5, 0.2694], ["H", 0.0, 0.8333, 0.2694], ["H", 0.0, 0.3333, 0.2694], ["O", 0.0193, 0.0197, 0.6656], ["O", 0.2753, 0.3716, 0.8929], ["O", 0.5116, 0.5755, 0.8498], ["Zr", 0.0167, 0.6924, 0.6977], ["O", 0.0048, 0.8102, 0.8475], ["O", 0.6589, 0.397, 0.8566], ["Ti", 0.915, 0.8578, 0.8151], ["O", 0.1068, 0.7536, 0.8947], ["O", 0.6673, 0.1702, 0.9147], ["Zr", 0.2701, 0.7754, 0.9258], ["O", 0.5099, 0.3494, 0.91], ["Zr", 0.47, 0.1337, 0.6973], ["O", 0.6404, 0.6072, 0.7315], ["O", 0.9884, 0.4785, 0.9622], ["Zr", 0.3561, 0.8286, 0.7545], ["O", 0.524, 0.3207, 0.7201], ["O", 0.7136, 0.9109, 0.7235], ["O", 0.1468, 0.6722, 0.7283], ["O", 0.2404, 0.2145, 0.7756], ["Zr", 0.505, 0.8263, 0.6909], ["O", 0.0372, 0.0385, 0.8049], ["O", 0.6575, 0.8317, 0.664], ["O", 0.6619, 0.3312, 0.9617], ["O", 0.5219, 0.6117, 0.9106], ["O", 0.8185, 0.509, 0.9168], ["O", 0.2096, 0.5694, 0.9087], ["Zr", 0.6219, 0.7696, 0.8767], ["O", 0.9598, 0.2737, 0.8369], ["Zr", 0.4326, 0.376, 0.7589], ["O", 0.6353, 0.1288, 0.8251], ["O", 0.9198, 0.4223, 0.8792], ["O", 0.4908, 0.8377, 0.9048], ["O", 0.2418, 0.379, 0.8332], ["O", 0.5147, 0.5003, 0.6641], ["O", 0.4346, 0.535, 0.7825], ["O", 0.4394, 0.9523, 0.7174], ["Zr", 0.3714, 0.6022, 0.819], ["O", 0.1771, 0.3304, 0.9613], ["Zr", 0.164, 0.1728, 0.6935], ["Zr", 0.4371, 0.1092, 0.8122], ["O", 0.8283, 0.1582, 0.9606], ["O", 0.8379, 0.197, 0.6637], ["O", 0.9942, 0.5068, 0.6655], ["O", 0.3317, 0.6638, 0.9613], ["O", 0.5167, 0.29, 0.7892], ["O", 0.9206, 0.5489, 0.8285], ["O", 0.3448, 0.9935, 0.9074], ["Zr", 0.1257, 0.7186, 0.8172], ["O", 0.8546, 0.1344, 0.7815], ["O", 0.5053, 0.0015, 0.6636], ["Zr", 0.1207, 0.4106, 0.8715], ["O", 0.9863, 0.3314, 0.7162], ["O", 0.8117, 0.6696, 0.9635], ["O", 0.9528, 0.812, 0.728], ["Zr", 0.6447, 0.9751, 0.9337], ["O", 0.3461, 0.6822, 0.6648], ["Ti", 0.8448, 0.3363, 0.6906], ["Zr", 0.1322, 0.0021, 0.759], ["O", 0.5206, 0.8084, 0.8364], ["O", 0.1795, 0.8177, 0.9613], ["O", 0.8371, 0.4957, 0.7105], ["O", 0.7876, 0.8874, 0.8401], ["O", 0.0294, 0.8041, 0.7878], ["O", 0.3369, 0.1665, 0.6651], ["O", 0.7033, 0.1878, 0.7159], ["Zr", 0.4848, 0.1738, 0.9332], ["O", 0.1726, 0.325, 0.6647], ["O", 0.3109, 0.9842, 0.775], ["O", 0.7644, 0.6879, 0.8895], ["O", 0.9937, 0.2735, 0.909], ["O", 0.2857, 0.3694, 0.7232], ["Zr", 0.4509, 0.377, 0.8673], ["O", 0.3577, 0.171, 0.8494], ["O", 0.0008, 0.0056, 0.9622], ["O", 0.8302, 0.6586, 0.6659], ["Zr", 0.9919, 0.0923, 0.9233], ["O", 0.1534, 0.8223, 0.6656], ["Zr", 0.67, 0.5617, 0.9314], ["Zr", 0.2016, 0.9634, 0.8738], ["O", 0.2814, 0.908, 0.8352], ["O", 0.3974, 0.6881, 0.7281], ["Zr", 0.8623, 0.3479, 0.9288], ["Zr", 0.0824, 0.2537, 0.8017], ["Zr", 0.654, 0.5009, 0.6937], ["O", 0.6578, 0.8406, 0.9636], ["O", 0.1234, 0.4088, 0.7723], ["Zr", 0.7975, 0.3388, 0.8409], ["O", 0.0174, 0.0926, 0.7323], ["O", 0.3435, 0.1653, 0.9633], ["O", 0.1019, 0.0576, 0.8924], ["O", 0.6575, 0.3234, 0.6658], ["Ti", 0.7753, 0.7909, 0.7405], ["Zr", 0.324, 0.4926, 0.9333], ["Zr", 0.1945, 0.4907, 0.7314], ["O", 0.5458, 0.9193, 0.7768], ["Zr", 0.9013, 0.6191, 0.8771], ["O", 0.1956, 0.5945, 0.8447], ["Zr", 0.6835, 0.9676, 0.8099], ["Zr", 0.8409, 0.1248, 0.7362], ["O", 0.2634, 0.6895, 0.7902], ["O", 0.4942, 0.4991, 0.9633], ["O", 0.7771, 0.8278, 0.7816], ["O", 0.2585, 0.0713, 0.7202], ["O", 0.7884, 0.9575, 0.9055], ["O", 0.4937, 0.9994, 0.9619]]}, "definitions": "The barrier for holes is the channel's valence edge less the insulator's, and that for electrons is the insulator's conduction edge less the channel's. By our own rule, the glass's valence edge passes over one filled level for every 20 anions, which in oxides usually puts it 0.2 to 0.7 eV under the highest, and with nitrogen can put it further. Its conduction edge passes over up to as many empty levels that are spread over fewer than ten atoms.", "run_times": ["r²SCAN and HSE06 on the channel's crystal (8 atoms): 8 s on 16 vCPUs (Intel Xeon).", "melt, quench and vibrations of the glass with PET-MAD, 6 runs (99 atoms): 1,673 to 2,534 s each on 4 vCPUs (AMD EPYC, Intel Xeon).", "r²SCAN relaxation of the glass in the DFT code, 6 runs (99 atoms): 88 to 442 s each on 16 vCPUs (AMD EPYC, Intel Xeon).", "levels of the glass in the DFT code, once with HSE06 and twice with dielectric-dependent PBE0, 6 runs (99 atoms): 208 to 513 s each on 16 vCPUs (AMD EPYC, Intel Xeon).", "melt and quench of the insulator on the channel with PET-MAD, 10 runs (273 atoms): 1,395 to 2,057 s each on 16 vCPUs (AMD EPYC).", "r²SCAN relaxation of the stack in the DFT code, 10 runs (369 atoms): 196 to 669 s each on 16 vCPUs (Intel Xeon)."]}